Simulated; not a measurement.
{"formula": "TlCr5Se8", "space_group": "C2/m", "property": "the gap in a hybrid made for molecules, with unscreened exchange at long range", "method": {"name": "a long-range corrected hybrid, starting from the crystal as relaxed in r²SCAN", "program": "dft", "settings": {"hybrid": "LC-wPBE"}, "run_in": "LC-ωPBE", "as_run": ["The DFT code calculated the crystal as relaxed in r²SCAN, with no atom moved and in its magnetic order, in LC-ωPBE, which has no exact exchange at short range and 100% at long range, on PBE."], "in_general": "CAM-B3LYP (Yanai et al., 2004) and LC-ωPBE (Vydrov and Scuseria, 2006) lack a crystal's screening. Spin–orbit coupling and zero-point motion are left out. Allowing for those, in our tests CAM-B3LYP's gaps were 1 to 3 eV too wide in semiconductors and main-group oxides, and LC-ωPBE's 4 to 5, reaching 5 and 7 with partly filled d shells. CAM-B3LYP was within about 1 eV in alkali halides and alkaline-earth fluorides. The DFT code gives the levels and the moments. Our own scripts find the band edges, taking levels between the k-mesh's points from a like hybrid of shorter range.", "caveats": ["Spin–orbit coupling, which is left out, may narrow this gap. In our tests on 202 insulators with thallium, pooled over methods from PBE and r²SCAN to hybrids and G₀W₀, it took 0.15 eV off the gap in the median, and up to 1.0."]}, "notes": ["The DFT code calculated the crystal as relaxed in r²SCAN, with no atom moved and in its magnetic order, in LC-ωPBE, which has no exact exchange at short range and 100% at long range, on PBE."], "structure": {"cell": {"a": 18.949, "b": 3.665, "c": 9.089, "beta": 105.32}, "sites": [["Tl", "2a", 0, 0, 0], ["Cr", "2d", 0, 0.5, 0.5], ["Cr", "4i", 0.1578, 0, 0.4743], ["Cr", "4i", 0.2044, 0, 0.8343], ["Se", "4i", 0.0761, 0, 0.6515], ["Se", "4i", 0.2619, 0, 0.3441], ["Se", "4i", 0.3299, 0, 0.0109], ["Se", "4i", 0.4164, 0, 0.6775]], "relaxed_in": "r²SCAN", "starting_structure": "a measured one from the Crystallography Open Database"}, "values": {"band_gap_by_LC-ωPBE_in_eV": 4.88}, "notes_on_the_results": {"notes": ["Band gap (LC-ωPBE): 4.88 eV, indirect, from Γ to a point near k = (0, 0.16, 0). At their nearest, the two edges' k-points lie 0.27 Å⁻¹ apart. Both edges belong to the majority spin. The least direct gap within one spin is 5.10 eV, at a point near k = (0, 0.16, 0). Spin–orbit coupling, which is left out, may narrow this gap. In our tests on 202 insulators with thallium, pooled over methods from PBE and r²SCAN to hybrids and G₀W₀, it took 0.15 eV off the gap in the median, and up to 1.0. r²SCAN's own gap is 0.42 eV, from the zone-boundary point k = (1, 0, −0.5) to a point near k = (1, 0.47, −0.5), and its least direct gap within one spin is 0.65 eV. Here k is in the reciprocal axes of the conventional cell.", "Moments in LC-ωPBE: Cr1 2.95 (2.89 before), Cr2 3.00 (2.94 before), Cr3 3.01 (2.94 before), Se3 0.19 (0.15 before), Se4 0.16 (0.12 before) μB, with a net moment of 15.00 μB per formula unit."]}, "run_times": {"this_calculation": ["LC-ωPBE single point (14 atoms, 36 k-points, spin-polarised): 4.6 min on 16 vCPUs (AMD EPYC).", "The DFT code, double-range-separated hybrid single point with band energies (14 atoms, 36 k-points, bands at 10 k-points, spin-polarised): 6.8 min on 16 vCPUs (AMD EPYC).", "Together these used 3.0 vCPU-hours."]}}